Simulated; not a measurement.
{"formula": "EuNiN", "space_group": "P4_2/mmc", "property": "band gap", "method": {"name": "HSE06, without phonons or spin–orbit coupling", "program": "dft", "known_error": "In our tests HSE06 and r²SCAN disagreed on which magnets are half-metals, as on Co₂MnSi and Co₂FeSi, and we have no test of one spin's gap against measurement."}, "notes": ["HSE06 exaggerates a metal's splitting of the spins, and can make a half-metal of one that really has no such gap, or no moments.", "The calculation keeps the crystal's symmetry, so it could miss a gap that needs orbitals or charges to order, or atoms to pair.", "The remaining notes are on the crystal's structure and ground state.", "r²SCAN can make the volume of a compound of divalent Eu 5% too small. It also binds trivalent Eu too weakly, by about 0.6 eV for each Eu atom beyond its usual error, in our test against measurement.", "r²SCAN can give a metal moments that are too large, or that the real one lacks, and can choose the wrong order."], "caution": "The crystal's structure or ground state is in some doubt; see the notes after the results.", "values": {"band_gap_eV": 0.0, "gap_of_one_spin_eV": 0.95}, "structure": {"cell": {"a": 3.61, "c": 7.162}, "sites": [["Eu", "2e", 0, 0, 0.25], ["Ni", "2b", 0.5, 0.5, 0], ["N", "2c", 0, 0.5, 0]], "relaxed_in": "r²SCAN", "starting_structure": "a calculated one, made by putting other elements into a structure from the Materials Project or the Crystallography Open Database and relaxing it with the learned potential PET-OMat"}, "ground_state": {"method": "r²SCAN", "program": "dft", "energy_above_hull_meV_per_atom": 0, "band_gap_eV": 0.0, "magnetic_order": "ferrimagnetic"}, "notes_on_the_results": {"notes": ["It is a half-metal in HSE06: the minority spin has a gap of 0.95 eV, with the Fermi level about 0.7 eV above the gap's lower edge.", "In r²SCAN it isn't a half-metal.", "The remaining notes are on the crystal's structure and ground state.", "Learned potentials relaxed some other structures of this formula and put them higher, and DFT didn't calculate them, so one may still be lower.", "r²SCAN puts europium's filled 4f states too high, which often closes a gap, and then makes its magnetic order unreliable. In that functional the crystal's electrons nearly fill whole bands, so the real one may well be a semiconductor."]}, "run_times": {"this_property": ["HSE06 single point with band energies, 2 runs (6 atoms, 216 k-points, bands at 10 k-points, spin-polarised): 21 to 54 s each on 16 vCPUs.", "PBEsol+U single point, 3 runs (6 atoms, 32 k-points, spin-polarised): 4 to 6 s each on 4 vCPUs, summing to 16 s.", "PBEsol+U search for the lowest filling of the orbitals (6 atoms, 32 k-points, spin-polarised, light settings): 13 s on 4 vCPUs (Intel Xeon Platinum 8175M).", "Together these used 22 vCPU-minutes."]}}